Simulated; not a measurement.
{"material": "amorphous SiO₂/largely crystalline HfO₂ with an oxide layer of 50% Lu and 50% Yb", "family": "dipole layers between amorphous silica and largely crystalline hafnia", "design": {"dopant": "Lu", "codopant": "Yb", "share": 50}, "added_cations_1e14_per_cm2": {"Lu": 3.63, "Yb": 3.63}, "method": "Learned potentials made this structure. NEP89 quenched the two films, and PET-MAD relaxed them, and then, with every mass set to 25 u, melted the middle of the stack at 5000 K, held it at 3200 K for 4.5 ps, cooled it to 1400 K in 9 ps and then to 100 K, and relaxed it. r²SCAN in VASP at 420 eV (PAW, Γ point, dipole correction) then relaxed it for up to 12 steps, towards 0.12 eV/Å. Atoms tagged 0 stayed where the potentials put them, and those tagged 2 moved as one body. A threshold shift is the vacuum step of a blank, which is the same stack with a layer of HfO₂, less this stack's. The learned potential is poor for open 4f shells, so it melted Lu in place of Yb, and only the DFT relaxation tells the two apart. There Yb is trivalent, with its 4f electrons held in the core, so their levels are left out of the gap. Our DFT code has no PAW file of Eu, Gd or Yb with 4f in the core, so VASP calculated these cells. The undoped ones are our DFT code's.", "check_against_measurements": "This method missed its check: for six elements, differences between mean shifts were 0.32 V off, where 0.25 was allowed and predicting no change gives 0.44. That supports a large change's direction, and not its size. The other quantities are unchecked. No measured shift was compared for Lu. No measured shift was compared for Yb.", "limits": "There is no silicon channel, gate metal or fixed charge, and the layer was put at the interface by hand. The potentials have no explicit long-range electrostatics. PET-MAD's energies favour large dipoles more than r²SCAN's do, so it probably exaggerates differences between layers. The slab's free faces can set its gap. The melt's height is fixed by an assumed volume for each oxide, which the added thickness mostly repeats.", "note": "This is one small glass. Its step scatters from glass to glass by 0.6 to 1.2 V, depending on the layer, so only the mean of many is a prediction. A state's shares are of its weight inside VASP's PAW spheres, and another division would give other shares.", "zero_of_the_shifts": "The blank only adds HfO₂ to HfO₂, which should shift nothing, yet its vacuum step lies 0.26 ± 0.05 V from that of the stack with no layer, for an unknown cause. So the zero of these shifts is unsure by about that much, and those from the blank were mostly more negative than the measured ones.", "threshold_shift_of_all_cells_V": {"mean": -0.288, "standard_error": 0.083, "cells": 128, "mean_from_the_stack_with_no_layer": -0.023}, "r2SCAN": {"vacuum_step_hafnia_less_silica_eV": 0.077, "slab_gap_eV": 3.883, "highest_filled_state_shares": {"O": 0.93, "Si": 0.0, "Hf": 0.07, "Yb": 0.0, "Lu": 0.0}, "lowest_empty_state_shares": {"O": 0.4, "Si": 0.12, "Hf": 0.16, "Yb": 0.24, "Lu": 0.08}, "threshold_shift_V": -1.7, "largest_force_left_eV_per_angstrom": 0.549, "dopants": {"Lu": {"effective_coordination_number": 5.57, "oxygen_bond_angstrom": 2.188, "share_of_its_oxygens_on_Si": 0.25, "share_of_its_oxygens_on_Hf": 0.7}, "Yb": {"effective_coordination_number": 4.81, "oxygen_bond_angstrom": 2.195, "share_of_its_oxygens_on_Si": 0.47, "share_of_its_oxygens_on_Hf": 0.53}}, "Si_O_Si_bridges": 42, "oxygens_on_one_Si": 12, "O_O_bonds": 0}, "structure_from_the_learned_potentials": {"cell_angstrom": [10.5, 10.5, 29.0], "elements": "O Si O Si O O O Si Si Si Si O O O O O O O Si O O O O O O O O Si Si O O O Si Si Si Si O O O O O Si O Si Si O O Si O O O Si Si Si O O Si O O O O O O O O O O Si Si O O Si O O O O Hf O Hf O Hf O O O O O O O Hf O O O O Hf O Hf Hf Hf Hf Hf O O O O O O O O Hf Hf O O O O O O O O Hf Hf O O Hf O Hf O O Hf O Hf O Hf O O Hf O Hf O Hf Hf O Hf O O O Yb O O O Lu O Yb O O Lu O O Lu O O Yb Yb O Lu", "tags": "11100011011101111000110011011101001011001111000111100000000100000100000112211211111112122112122122112222121111211122211212222222211211212212112211111111111111111111", "positions_angstrom": [[7.389, 6.819, 13.392], [4.771, 2.736, 14.012], [8.879, 0.915, 9.771], [8.991, 2.382, 6.364], [5.299, 9.043, 7.263], [9.316, 6.219, 5.278], [5.026, 3.959, 17.627], [6.65, 2.886, 11.694], [4.609, 7.704, 7.846], [6.036, 4.443, 16.442], [5.613, 5.511, 10.555], [10.429, 0.425, 11.765], [9.418, 9.768, 7.626], [5.924, 4.392, 11.714], [7.001, 5.564, 9.735], [1.667, 6.902, 9.96], [4.339, 5.117, 9.634], [3.86, 3.095, 8.151], [1.38, 1.75, 6.723], [6.755, 5.609, 5.271], [0.653, 5.283, 11.852], [4.207, 7.833, 9.4], [10.026, 8.776, 5.277], [5.055, 3.831, 6.012], [5.261, 6.738, 11.566], [8.089, 2.977, 12.334], [8.08, 2.36, 7.718], [2.716, 8.129, 10.062], [0.82, 5.518, 10.274], [9.783, 5.59, 9.64], [10.437, 7.407, 7.476], [6.704, 2.37, 10.135], [5.292, 5.45, 5.944], [2.692, 6.386, 6.295], [2.439, 0.485, 9.3], [8.342, 5.941, 8.904], [5.641, 9.074, 12.824], [1.272, 2.107, 13.187], [0.071, 2.704, 6.636], [8.96, 0.892, 5.66], [1.82, 4.346, 9.659], [1.47, 0.826, 12.174], [9.997, 8.961, 9.945], [9.316, 10.201, 10.761], [9.948, 10.167, 6.127], [8.339, 5.241, 7.463], [8.464, 3.611, 5.445], [7.574, 1.506, 9.027], [8.069, 9.687, 11.58], [9.704, 8.248, 13.499], [4.241, 1.442, 14.821], [4.161, 2.634, 6.629], [5.199, 0.071, 7.778], [8.218, 5.172, 5.844], [0.951, 0.298, 6.125], [2.693, 2.35, 5.958], [10.4, 7.28, 5.845], [2.547, 5.174, 7.388], [3.906, 0.121, 8.756], [2.33, 1.093, 10.819], [8.208, 7.57, 8.745], [5.4, 6.366, 7.311], [3.919, 6.022, 5.261], [6.625, 0.3, 8.486], [1.715, 1.569, 8.286], [10.052, 4.116, 14.206], [4.995, 1.237, 6.652], [9.597, 8.398, 8.475], [3.162, 4.442, 8.716], [3.12, 7.67, 7.189], [1.366, 6.71, 5.443], [4.526, 7.994, 12.438], [5.687, 8.272, 17.657], [1.813, 9.621, 23.735], [1.814, 6.123, 23.739], [3.094, 9.876, 16.212], [4.32, 4.506, 19.557], [1.812, 2.621, 23.735], [7.666, 8.919, 13.378], [0.702, 7.647, 18.004], [2.29, 0.815, 15.128], [7.384, 3.779, 17.076], [2.441, 3.982, 19.126], [7.188, 8.962, 15.476], [5.492, 9.641, 20.131], [4.218, 4.374, 21.726], [5.489, 6.078, 20.083], [9.468, 4.379, 21.724], [2.964, 7.872, 23.311], [8.873, 9.022, 17.62], [0.154, 2.51, 19.991], [9.472, 7.871, 21.726], [2.042, 10.24, 13.25], [2.961, 0.872, 23.308], [6.739, 0.874, 21.922], [4.711, 7.888, 19.382], [0.378, 9.621, 22.206], [5.629, 6.123, 22.21], [7.574, 7.474, 16.905], [9.624, 7.814, 19.39], [9.465, 0.878, 21.723], [1.493, 4.374, 21.921], [9.504, 9.625, 23.674], [9.502, 2.626, 23.675], [3.373, 6.345, 18.76], [9.506, 6.123, 23.681], [8.791, 6.214, 15.829], [8.104, 6.806, 18.712], [8.904, 0.139, 16.127], [1.24, 2.596, 18.181], [6.743, 4.374, 21.92], [0.275, 6.222, 20.075], [4.882, 0.867, 17.924], [10.474, 9.641, 19.963], [4.214, 0.873, 21.725], [7.065, 6.123, 23.738], [4.255, 9.624, 23.683], [5.818, 3.67, 14.973], [4.01, 0.511, 19.662], [8.21, 0.874, 23.307], [1.094, 6.371, 14.42], [4.255, 6.121, 23.679], [8.214, 7.872, 23.31], [1.498, 7.872, 21.919], [2.961, 4.371, 23.309], [7.062, 2.625, 23.736], [6.745, 7.872, 21.921], [5.625, 2.624, 22.209], [7.064, 9.622, 23.736], [9.503, 0.964, 19.666], [5.153, 2.607, 19.922], [5.626, 9.622, 22.21], [7.74, 1.688, 19.393], [3.16, 9.181, 19.137], [0.376, 2.624, 22.206], [10.315, 0.953, 17.823], [8.212, 4.374, 23.309], [1.49, 0.872, 21.919], [1.445, 5.856, 18.569], [0.378, 6.124, 22.21], [2.272, 1.05, 18.876], [6.404, 2.174, 18.127], [4.22, 7.879, 21.728], [4.252, 2.623, 23.678], [9.325, 2.069, 15.671], [1.604, 4.505, 13.574], [0.565, 10.008, 15.666], [3.178, 8.416, 11.598], [4.059, 7.185, 13.761], [9.357, 4.139, 16.224], [7.074, 0.864, 16.734], [1.123, 8.444, 14.218], [5.616, 2.155, 12.739], [3.727, 3.925, 13.648], [1.434, 9.716, 17.852], [1.941, 9.431, 9.455], [8.566, 0.159, 14.132], [9.479, 2.052, 13.552], [0.429, 4.453, 17.546], [6.06, 5.977, 16.008], [5.35, 9.996, 16.332], [5.597, 5.745, 13.769], [1.809, 2.314, 16.267], [9.426, 6.168, 13.748]]}, "structure_after_r2SCAN": {"cell_angstrom": [10.5, 10.5, 29.0], "elements": "O Si O Si O O O Si Si Si Si O O O O O O O Si O O O O O O O O Si Si O O O Si Si Si Si O O O O O Si O Si Si O O Si O O O Si Si Si O O Si O O O O O O O O O O Si Si O O Si O O O O Hf O Hf O Hf O O O O O O O Hf O O O O Hf O Hf Hf Hf Hf Hf O O O O O O O O Hf Hf O O O O O O O O Hf Hf O O Hf O Hf O O Hf O Hf O Hf O O Hf O Hf O Hf Hf O Hf O O O Yb O O O Lu O Yb O O Lu O O Lu O O Yb Yb O Lu", "tags": "11100011011101111000110011011101001011001111000111100000000100000100000112211211111112122112122122112222121111211122211212222222211211212212112211111111111111111111", "positions_angstrom": [[7.438, 6.527, 13.197], [4.732, 2.502, 13.83], [8.87, 0.866, 9.75], [8.991, 2.382, 6.364], [5.299, 9.043, 7.263], [9.316, 6.219, 5.278], [4.986, 3.464, 17.368], [6.649, 2.773, 11.622], [4.609, 7.704, 7.846], [6.04, 4.04, 16.276], [5.637, 5.436, 10.553], [10.389, 0.35, 11.713], [9.418, 9.768, 7.626], [6.008, 4.317, 11.7], [7.007, 5.551, 9.718], [1.636, 6.878, 9.983], [4.352, 5.084, 9.631], [3.86, 3.095, 8.151], [1.38, 1.75, 6.723], [6.755, 5.609, 5.271], [0.578, 5.228, 11.857], [4.195, 7.804, 9.397], [10.026, 8.776, 5.277], [5.055, 3.831, 6.012], [5.25, 6.647, 11.546], [8.079, 2.7, 12.293], [8.08, 2.36, 7.718], [2.717, 8.081, 10.091], [0.801, 5.484, 10.288], [9.775, 5.58, 9.638], [10.437, 7.407, 7.476], [6.71, 2.395, 10.038], [5.292, 5.45, 5.944], [2.692, 6.386, 6.295], [2.437, 0.465, 9.291], [8.342, 5.941, 8.904], [5.686, 8.897, 12.904], [1.269, 1.925, 13.176], [0.071, 2.704, 6.636], [8.96, 0.892, 5.66], [1.819, 4.339, 9.656], [1.441, 0.7, 12.116], [10.039, 8.916, 9.934], [9.28, 10.128, 10.724], [9.948, 10.167, 6.127], [8.339, 5.241, 7.463], [8.464, 3.611, 5.445], [7.588, 1.49, 9.004], [8.025, 9.553, 11.481], [9.766, 7.924, 13.276], [4.179, 1.193, 14.578], [4.161, 2.634, 6.629], [5.199, 0.071, 7.778], [8.218, 5.172, 5.844], [0.951, 0.298, 6.125], [2.693, 2.35, 5.958], [10.4, 7.28, 5.845], [2.547, 5.174, 7.388], [3.906, 0.121, 8.756], [2.307, 1.078, 10.796], [8.208, 7.57, 8.745], [5.4, 6.366, 7.311], [3.919, 6.022, 5.261], [6.625, 0.3, 8.486], [1.715, 1.569, 8.286], [10.042, 3.825, 14.115], [4.995, 1.237, 6.652], [9.597, 8.398, 8.475], [3.162, 4.442, 8.716], [3.12, 7.67, 7.189], [1.366, 6.71, 5.443], [4.544, 7.86, 12.473], [5.742, 7.833, 17.405], [1.883, 9.079, 23.428], [1.884, 5.581, 23.432], [3.142, 9.485, 15.955], [4.341, 3.995, 19.291], [1.882, 2.079, 23.429], [7.775, 8.62, 13.253], [0.756, 7.187, 17.748], [2.32, 0.48, 14.982], [7.374, 3.365, 16.911], [2.445, 3.531, 18.912], [7.326, 8.568, 15.306], [5.54, 9.102, 19.843], [4.288, 3.832, 21.419], [5.528, 5.551, 19.79], [9.538, 3.837, 21.418], [3.034, 7.33, 23.004], [8.913, 8.636, 17.488], [0.163, 1.965, 19.731], [9.542, 7.329, 21.419], [1.998, 10.031, 13.088], [3.03, 0.33, 23.001], [6.809, 0.332, 21.615], [4.758, 7.357, 19.108], [0.448, 9.079, 21.899], [5.699, 5.581, 21.903], [7.644, 7.088, 16.751], [9.729, 7.301, 19.17], [9.535, 0.336, 21.416], [1.563, 3.832, 21.614], [9.574, 9.083, 23.367], [9.572, 2.084, 23.369], [3.442, 5.846, 18.456], [9.576, 5.581, 23.374], [8.804, 5.853, 15.65], [8.139, 6.384, 18.532], [8.965, -0.242, 15.996], [1.284, 2.13, 17.984], [6.813, 3.833, 21.613], [0.384, 5.71, 19.788], [4.933, 0.364, 17.661], [10.582, 9.126, 19.699], [4.284, 0.331, 21.419], [7.135, 5.581, 23.432], [4.325, 9.082, 23.376], [5.844, 3.353, 14.767], [4.06, -0.032, 19.373], [8.28, 0.332, 23.0], [1.088, 6.082, 14.385], [4.325, 5.579, 23.372], [8.284, 7.33, 23.003], [1.568, 7.331, 21.613], [3.031, 3.829, 23.003], [7.132, 2.083, 23.43], [6.815, 7.33, 21.615], [5.695, 2.082, 21.902], [7.134, 9.08, 23.429], [9.533, 0.404, 19.394], [5.195, 2.1, 19.642], [5.696, 9.08, 21.904], [7.798, 1.178, 19.082], [3.208, 8.667, 18.842], [0.445, 2.082, 21.9], [10.389, 0.47, 17.592], [8.282, 3.832, 23.002], [1.559, 0.33, 21.612], [1.52, 5.403, 18.248], [0.447, 5.582, 21.903], [2.332, 0.568, 18.616], [6.425, 1.695, 17.878], [4.29, 7.337, 21.422], [4.322, 2.081, 23.371], [9.339, 1.743, 15.602], [1.593, 4.239, 13.524], [0.608, 9.615, 15.492], [3.183, 8.271, 11.638], [4.08, 7.011, 13.774], [9.319, 3.811, 16.11], [7.077, 0.443, 16.441], [1.178, 8.128, 14.01], [5.532, 1.989, 12.501], [3.726, 3.744, 13.528], [1.466, 9.236, 17.634], [1.968, 9.402, 9.487], [8.666, -0.16, 14.0], [9.48, 1.79, 13.513], [0.458, 3.976, 17.319], [6.081, 5.595, 15.903], [5.393, 9.519, 16.071], [5.62, 5.541, 13.726], [1.842, 1.971, 16.092], [9.449, 5.856, 13.595]]}, "run_times": ["melt and quench of 2 cells with the learned potential PET-MAD, 64 runs (164 atoms): 2,031 to 5,452 s each on 4 vCPUs (AMD EPYC, Intel Xeon).", "r²SCAN relaxation in VASP, 128 runs (164 atoms): 2,058 to 8,592 s each on 16 vCPUs (AMD EPYC, Intel Xeon).", "HSE06 single point in VASP, 4 runs (164 atoms): 1,301 to 2,022 s each on 16 vCPUs (AMD EPYC, Intel Xeon)."]}